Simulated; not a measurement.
{"formula": "AuSn2", "space_group": "Pbca", "property": "surface energy and work function", "of": {"face": "(0 1 0)", "termination": "Sn, with Au at 0.96 Å beneath it as cut"}, "method": {"name": "r²SCAN on a slab", "program": "dft", "known_error": "In our r²SCAN tests, work functions were 0.2 eV too low on average and up to 0.7 (37 faces of 16 crystals), and five elements' mean surface energies within 21% of measurement; compounds' are untested."}, "notes": ["The surface stress is rough: in our test on one face of a metal, it went from 0.8 to 1.9 N/m with the mesh and the thickness.", "The cut isn't flat, but goes round some atoms.", "The slab is bare and stoichiometric. A learned potential (PET-OMat) chose its cut and starting positions, from which r²SCAN relaxed it, with its middle held. A reconstruction may have been missed, and no other thickness was tried.", "The values leave out spin–orbit coupling.", "The remaining notes are on the crystal's structure and ground state.", "r²SCAN puts grey tin, the reference for Sn, about 0.1 eV per atom too far below white tin, the metal (against the real difference in Mehl et al., arXiv:2010.07168). So a metal's formation energy can be about 0.1 eV too high for each Sn atom, as our fit to measured intermetallics also finds, with a wide scatter. That changes its energy above the hull only where elemental Sn is a competing phase."], "values": {"surface_energy_J_per_m2": 0.7, "work_function_eV": 4.35, "tensile_surface_stress_averaged_over_directions_N_per_m": -0.1, "outer_atoms_move_out_from_slab_middle_A": {"Sn": -0.29}}, "structure": {"cell": {"a": 6.95, "b": 7.069, "c": 12.042}, "sites": [["Au", "8c", 0.0105, 0.1179, 0.1188], ["Sn", "8c", 0.1283, 0.0179, 0.6732], ["Sn", "8c", 0.1452, 0.259, 0.412]], "relaxed_in": "r²SCAN", "starting_structure": "a measured one from the Crystallography Open Database", "slab": {"atoms": 48, "thickness_A": 14.1, "surface_cell": {"a": 6.95, "b": 12.04, "gamma": 90.0}}}, "ground_state": {"method": "r²SCAN", "program": "dft", "energy_above_hull_meV_per_atom": 8, "magnetic_order": "none"}, "notes_on_the_results": {"notes": ["The cut breaks 9.6 Au–Sn (2.78 Å), 9.6 Sn–Sn (3.28 to 3.58 Å) and 2.4 Au–Au (3.31 Å) bonds per nm², for the two new faces together.", "Another cut of this face gives 0.66 J/m²."]}, "run_times": {"this_property": ["The learned potential PET-OMat, first guess at the structure, which DFT may not use (24 atoms): 9 s on 4 vCPUs (AMD EPYC).", "The learned potential PET-OMat, screening and relaxations of candidate slabs, 3 runs (at most 112 atoms): from 2.6 min (1 face) to 10 min (12 faces) on 16 vCPUs (AMD EPYC), summing to 16 min.", "r²SCAN relaxation in a fixed cell, 6 runs (cell with vacuum): from 51 s (24 atoms, 36 k-points, 7 steps) to 3.1 min (48 atoms, 18 k-points, 7 steps) on 16 vCPUs (AMD EPYC), summing to 12 min.", "r²SCAN single point, 9 runs: from 39 s (24 atoms, 64 k-points, cell with vacuum) to 2.7 min (48 atoms, 40 k-points, cell with vacuum) on 16 vCPUs (AMD EPYC), summing to 12 min.", "Together these used 11 vCPU-hours.", "These runs were for 6 cuts of its faces together."]}}